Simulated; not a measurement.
{"material": "amorphous W₆₄Si₃₆", "nominal_atomic_percent": {"Si": 36.0, "W": 64.0}, "how_its_cells_were_made": "The learned potential PET-MAD-S 1.6 cooled 6 melts of about 100 atoms (starting temperature 2800 to 3200 K) at 31 to 35 K/ps, with its pressure corrected to DFT's, to 45% of their starting temperature, and then to 300 K in a few ps. VASP, in r²SCAN at one k-point, without spin, then relaxed each glass's atoms and volume at 0 K. So fast a quench leaves more disorder than a real glass has, and the composition may really crystallise or unmix.", "cell": "Number 1 of 6. One cell's values scatter about the glass's.", "atoms_in_the_cell": {"Si": 36, "W": 64}, "structure": {"method": "A learned potential's quench, relaxed in r²SCAN by VASP.", "cubic_cell_side_angstrom": 11.451, "positions_angstrom": {"Si": [[5.4, 7.1, 2.65], [8.88, 3.76, 4.01], [1.06, 8.79, 3.02], [2.48, 0.81, 2.91], [10.44, 7.62, 2.46], [10.64, 7.73, 6.78], [4.71, 6.81, 0.02], [2.23, 9.52, 10.58], [1.04, 2.77, 7.85], [7.08, 5.92, 0.98], [4.88, 2.74, 8.43], [2.02, 4.48, 11.38], [9.66, 0.36, 4.16], [2.24, 5.02, 4.64], [1.68, 1.98, 5.16], [10.91, 1.14, 0.47], [1.56, 7.21, 7.8], [9.15, 2.46, 9.49], [7.35, 9.32, 4.46], [3.89, 3.02, 0.67], [4.28, 2.09, 4.47], [5.85, 10.55, 7.06], [5.19, 10.11, 2.04], [4.37, 8.92, 5.57], [9.25, 4.93, 9.57], [9.8, 4.17, 6.17], [9.68, 8.51, 8.99], [10.76, 10.41, 10.76], [7.16, 5.36, 3.52], [4.06, 6.77, 8.94], [8.63, 9.48, 0.48], [7.1, 1.74, 1.26], [8.82, 10.83, 8.33], [8.43, 2.35, 7.01], [10.99, 5.79, 0.01], [10.75, 0.92, 8.49]], "W": [[0.5, 6.85, 4.68], [11.35, 3.71, 1.27], [0.6, 9.3, 8.69], [3.58, 11.42, 5.97], [11.45, 3.51, 10.05], [6.38, 8.43, 0.69], [7.99, 0.09, 5.95], [8.31, 6.41, 7.71], [1.25, 0.33, 9.99], [9.45, 5.36, 2.11], [10.3, 10.41, 2.09], [11.11, 6.47, 9.11], [9.14, 6.44, 4.98], [8.68, 0.5, 11.01], [0.58, 4.94, 6.69], [0.81, 11.08, 4.47], [5.31, 5.14, 7.44], [3.21, 7.34, 3.83], [5.78, 8.0, 7.63], [3.37, 6.55, 6.36], [10.63, 10.46, 6.69], [8.15, 8.84, 6.75], [4.64, 8.97, 10.13], [2.33, 4.94, 8.79], [7.98, 7.69, 2.71], [1.75, 1.93, 0.68], [5.63, 11.23, 4.39], [1.55, 9.03, 5.78], [6.21, 7.07, 5.15], [2.63, 3.31, 2.9], [3.68, 5.42, 1.74], [11.33, 4.22, 3.96], [4.87, 4.67, 4.56], [3.2, 3.4, 6.54], [1.12, 6.2, 2.03], [0.25, 8.27, 0.33], [3.24, 10.08, 3.53], [8.86, 7.09, 11.03], [6.57, 6.45, 9.82], [6.86, 2.24, 3.85], [9.24, 2.05, 2.17], [7.43, 9.24, 9.62], [6.88, 0.89, 8.68], [3.21, 9.26, 7.94], [8.16, 3.82, 0.04], [0.16, 1.66, 3.04], [10.77, 1.8, 6.06], [1.27, 10.7, 1.29], [7.14, 3.78, 8.75], [2.86, 2.39, 9.73], [6.25, 11.06, 11.32], [4.34, 0.18, 8.84], [5.86, 3.95, 1.93], [5.73, 2.12, 10.75], [5.92, 2.11, 6.32], [3.25, 8.48, 1.36], [1.56, 0.36, 7.36], [10.15, 9.11, 4.5], [4.71, 4.6, 10.39], [7.33, 4.44, 5.92], [4.82, 1.18, 2.12], [2.3, 6.9, 10.7], [7.56, 10.98, 2.49], [3.64, 11.4, 0.09]]}}, "density": {"method": "The volume that VASP's r²SCAN gave after the learned potential's quench.", "known_error": "Against 31 measured amorphous metals it was 3% high on average, and its root-mean-square error in a change was 9%.", "g_per_cm3": 14.1}, "resistivity": {"method": "Calculated by the Kubo–Greenwood formula, in r²SCAN without spin, by our plane-wave PAW DFT code, at 500 eV on a shifted 3×3×3 mesh. The formula's delta function is broadened to a half-width of 0.1 eV at 1/e of its height. The conductivity is averaged over the axes. The structure is VASP's relaxed one, with no thermal motion, so the temperature enters only by the Fermi function. Spin–orbit coupling, localisation beyond the cell, and a real sample's impurities, voids and surfaces are left out.", "known_error": "It narrowly missed our bar on 93 measured amorphous metals with under 40% of Mn, Fe and Co. It was about 10% low on average, and the root-mean-square error of the logarithm was 26% (32% among films), against 53% for one constant. By a split made afterwards, the 71 that are based on transition metals give 21% against 28%, with 83% of clearly different pairs in the right order, where our bar is 85%. All ten that measure over 300 µΩ cm came out at 0.4 to 0.7 of that. Only one of the 93 held nitrogen, and none was a boride or phosphide of an early transition metal.", "at_300_k_microohm_cm": 171.0, "at_other_broadenings_microohm_cm": {"0.05 eV": 181.0, "0.2 eV": 170.0, "0.4 eV": 166.0}, "notes_on_the_results": {"cautions": ["Among the checked alloys that were calculated at 100 to 200 µΩ cm, one constant did as well as this method (22%), so a small difference from another such alloy may not be real."]}}, "density_of_states": {"method": "Our sums over the same levels, in r²SCAN without spin, by our plane-wave PAW DFT code, each broadened by exp(−x²/s²) with s = 0.15 eV, and counting both spins.", "known_error": "It wasn't checked against measurements. A measured Sommerfeld coefficient is larger than the bare one, by the electrons' coupling to vibrations and spins.", "at_the_fermi_level_per_ev_and_atom": 0.51}, "run_times": ["r²SCAN ground state and Kubo–Greenwood sums in our DFT code (100 atoms): 174 s on 16 vCPUs (AMD EPYC)."]}